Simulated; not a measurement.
{"material": "amorphous As₃₉Ge₂₆S₃₅", "family": "infrared chalcogenide glasses", "design": {"base": "As", "second": "S", "second_percent": 35, "third": "Ge", "third_percent": 26, "fourth": null, "fourth_percent": 0}, "nominal_atomic_percent": {"As": 39.0, "Ge": 26.0, "S": 35.0}, "method": "A learned potential (a NEP) cooled 6 melts of about 100 atoms (starting temperature 1200 K) at 0.7 K/ps, under 0.3 GPa, and another, PET-MAD, annealed them. r²SCAN+rVV10 then relaxed each glass's atoms and volume at 0 K. The melts were cooled under a load, which was chosen to bring six trial glasses near their measured densities. So fast a quench leaves more disorder than a real glass has, and the composition may really crystallise or unmix. VASP then calculated the cells in r²SCAN+rVV10 at one k-point, without spin. A cell counts as relaxed if no force is over 0.15 eV/Å. A learned potential proposes how the ions follow a strain or a field, and directions in which it slides are pinned. That can leave one cell's modulus a fifth too high. The moduli are Voigt's averages, an upper bound. Neighbours are counted within 0.4 Å of the sum of their covalent radii but not across four-membered rings, and their means are over the atoms. The mean bond length averages each kind of bond's median. The formation energy is from the elements' crystals and molecules, whose runs had their own cutoff and k-meshes, with no correction. The electrons' responses are plain r²SCAN's. The spectrum is of independent electrons on a finer mesh, with the empty bands raised by HSE06's shift. Tauc's line is fitted where α is 100,000 to 400,000 per cm. The index is at 1550 nm, from that spectrum alone. The index leaves out the defects' absorption, below the Tauc gap or under 0.25 eV in r²SCAN. A nearly gapless cell's index can be a fifth from the others'.", "check_against_measurements": {"summary": "Against measurements on chalcogenide films and glasses, this method's mean error, and its root-mean-square error in a change, were: density 3% low and 4% (32 cases, and 1 with no value); Young's modulus 14% low and 20% (32 cases); index 7% high and 11% (18 cases); dielectric constant κ 4% high and 24% (8 cases, and 2 with no value); Tauc gap 22% low and 29% (27 cases). Over amorphous materials of all sorts, they were 1% high and 2% for 50 bond lengths, and 1% high and 13% for 53 coordination numbers. Between like materials the Tauc gap did no better than predicting no change. There were too few cases to judge dielectric constant κ. No formation energy or thermal conductivity was compared.", "properties": {"density": {"bar": "met", "least_change_taken_as_resolved": "10%"}, "Young's modulus": {"bar": "missed, with an error in a change of 20%, against a bar of 13% and 44% for predicting no change", "least_change_taken_as_resolved": "22%"}, "refractive index": {"bar": "missed, with an error in a change of 11%, against a bar of 3.5% and 22% for predicting no change", "least_change_taken_as_resolved": "13%"}, "mean bond length": {"bar": "missed, with an error in a change of 2.7% among films, against a bar of 2% and 22% for predicting no change", "least_change_taken_as_resolved": "4%"}, "mean coordination number": {"bar": "missed, with an error in a change of 13% (15% among films), against a bar of 10% and 69% for predicting no change", "least_change_taken_as_resolved": "17%"}}, "failed": {"Tauc gap, between like materials": "an error in a change of 29%, against a bar of 9% and 24% for predicting no change"}}, "remarks": ["Tauc's line is fitted to the cells' mean r²SCAN spectrum of independent electrons, raised by that much, where α is 100,000 to 400,000 cm⁻¹."], "density_g_per_cm3": {"mean": 3.885, "standard_error": 0.032, "cells": 6}, "youngs_modulus_gpa": {"mean": 29.66, "standard_error": 0.896, "cells": 6}, "refractive_index": {"mean": 3.005, "standard_error": 0.04, "cells": 4}, "static_dielectric_constant": {"mean": 12.091, "standard_error": 0.604, "cells": 4}, "tauc_gap_ev": {"mean": 1.294, "standard_error": 0.073, "cells": 4}, "mean_coordination": {"mean": 2.907, "standard_error": 0.006, "cells": 6}, "mean_bond_length_angstrom": {"mean": 2.376, "standard_error": 0.003, "cells": 6}, "formation_energy_ev_per_atom": {"mean": -0.08, "standard_error": 0.004, "cells": 6}, "reuss_lower_bound_on_youngs_modulus_gpa": 26.785, "neighbours": {"As": {"As": {"number": 2.026, "median_distance_angstrom": 2.493}, "Ge": {"number": 0.752, "median_distance_angstrom": 2.487}, "S": {"number": 0.261, "median_distance_angstrom": 2.27}}, "Ge": {"As": {"number": 1.128, "median_distance_angstrom": 2.487}, "Ge": {"number": 0.282, "median_distance_angstrom": 2.527}, "S": {"number": 2.41, "median_distance_angstrom": 2.259}}, "S": {"As": {"number": 0.29, "median_distance_angstrom": 2.27}, "Ge": {"number": 1.79, "median_distance_angstrom": 2.259}}}, "spectrum": {"note": "Near and below the gap it includes the defect states that so fast a quench leaves.", "photon_energy_ev": [0.3, 0.8, 1.3, 1.8, 2.3, 2.8, 3.3, 3.8, 4.3], "epsilon_2": [0.0, 0.002, 0.814, 2.152, 4.082, 6.111, 7.875, 9.375, 10.166]}, "notes_on_the_results": {"remarks": ["HSE06's highest filled and lowest empty levels at Γ, which may be a defect's, lie 0.95, 1.31, 1.25, 1.06 eV apart in the cells. It puts the six levels on each side of the gap 0.44 eV further apart, on average, than r²SCAN does.", "The cells' own indices are 3.109, 2.985, 3.006, 2.917, and those cells' mean density is 3.873 g/cm³."]}, "run_times": ["melt and quench on a learned NEP in LAMMPS, and an anneal on PET-MAD-S 1.6, 6 runs (97 to 103 atoms): 1,033 to 1,177 s each on 4 vCPUs (AMD EPYC, Intel Xeon).", "r²SCAN+rVV10 relaxation in VASP, 6 runs (97 to 103 atoms): 274 to 650 s each on 16 vCPUs (AMD EPYC).", "r²SCAN response to a field in VASP, 4 runs (97 to 103 atoms): 1,177 to 3,055 s each on 16 vCPUs (AMD EPYC, Intel Xeon).", "r²SCAN+rVV10 force constants in VASP, 4 runs (97 to 103 atoms): 517 to 729 s each on 16 vCPUs (AMD EPYC).", "r²SCAN+rVV10 elastic constants in VASP, 6 runs (97 to 103 atoms): 800 to 1,132 s each on 16 vCPUs (AMD EPYC, Intel Xeon).", "HSE06 levels in VASP, 4 runs (97 to 103 atoms): 124 to 199 s each on 16 vCPUs (AMD EPYC, Intel Xeon).", "r²SCAN optical spectrum in VASP, 4 runs (97 to 103 atoms): 320 to 938 s each on 16 vCPUs (AMD EPYC, Intel Xeon)."]}